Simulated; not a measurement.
{"formula": "NdCoO3", "space_group": "Pnma", "property": "band gap under pressure", "method": {"name": "r²SCAN+U (U = 2.3 eV on Co), from cells of slightly less and more volume with the shape and atoms relaxed, at 0 K", "program": "our DFT code", "known_error": "In our tests of r²SCAN on nine mostly stiff crystals without moments, the gap's dE/d ln V was on average 1.0 eV from the measured one and its dE/dP 7 meV per GPa, though a soft crystal's error per GPa can be many times that; none of those tests used our PAW files with 4f in the core."}, "notes": ["With 4f held in the core, the band edges are those of the other electrons, and the real crystal may have a 4f level between them.", "The remaining notes are on the crystal's structure and ground state.", "A real form can lie above another if it is made at high pressure or temperature. DFT can also misrank two forms, as r²SCAN puts rutile above anatase, and hcp Co above bcc.", "Nd is calculated as trivalent, with its 4f electrons held in the core, so their moment and levels are left out. Its PAW file is pslibrary's, regenerated with an added f projector that was set by agreement with VASP.", "In a compound of low-spin Fe, Co or Ni without moments, the gap in r²SCAN+U can be too wide as well as too narrow."], "caution": "Some of these results are doubtful; see the notes after them.", "structure": {"cell": {"a": 5.334, "b": 7.549, "c": 5.354}, "sites": [["Nd", "4c", 0.0349, 0.25, 0.4929], ["Co", "4a", 0, 0, 0], ["O", "4c", 0.4924, 0.25, 0.5703], ["O", "8d", 0.2185, 0.5379, 0.7187]], "relaxed_in": "r²SCAN+U (U = 2.3 eV on Co)", "starting_structure": "a calculated one from the Materials Project"}, "values": {"gap_slope_with_pressure_meV_per_GPa": -0.7, "gap_slope_with_log_volume_eV": 0.15, "least_direct_gap_slope_with_log_volume_eV": 0.15, "hydrostatic_bulk_modulus_GPa": 197}, "measured": ["Measured: bulk modulus 165 GPa (295 K, lattice parameters under high pressure)."], "ground_state": {"method": "r²SCAN+U", "program": "our DFT code", "energy_above_hull_meV_per_atom": 7, "band_gap_eV": 1.66, "magnetic_order_without_4f_moments": "none"}, "notes_on_the_results": {"notes": ["With 2% less and more volume (steps of 0.02 in ln V), and the shape and atoms relaxed, the pressure changes by +4.14 and −3.76 GPa, which is a bulk modulus of 197 GPa. Each 1% of volume changes a by 0.47%, b by 0.33% and c by 0.20%.", "The r²SCAN+U gap changes by −2 meV when squeezed and by +4 meV when stretched, so dE/d ln V is 0.15 eV and dE/dP is −0.7 meV per GPa.", "The gap stays direct, so the least direct gap has nearly the same slope.", "A slope of under 1 eV in the volume is within the method's error, so even its sign is unsure.", "The remaining notes are on the crystal's structure and ground state.", "The crystal lies 7 meV per atom above another structure of this formula, one built by analogy with a form of LaCoO₃, in space group R-3c."]}, "run_times": {"this_property": ["Our DFT code, r²SCAN+U relaxation in a fixed cell, 8 runs (20 atoms, 200 k-points): from 14 s (2 steps) to 26 s (4 steps) on 16 vCPUs (AMD EPYC), summing to 2.5 min.", "Our DFT code, r²SCAN+U single point with band energies, 3 runs (20 atoms, 200 k-points, bands at 42 k-points): 9 to 15 s each on 16 vCPUs (AMD EPYC), summing to 35 s.", "Together these used 50 vCPU-minutes."]}}